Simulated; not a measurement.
{"formula": "Cu9Ag", "space_group": "Pmmm", "property": "optical response and colour of a metal", "method": {"name": "r²SCAN", "program": "dft", "known_error": "In our tests on 21 metals, its reflectance near 633 nm missed the measured one by 4 percentage points in the median, but by 19 to 28 in copper, TiN and AuAl₂, and in an earlier test by 38 in VN."}, "notes": ["The spectrum is that of independent particles, without local fields or spin–orbit coupling. The free electrons' damping isn't calculated, but taken as 0.1 eV. The transitions between bands are smeared by 0.1 eV, and their lifetimes, which would smooth peaks and dips, are left out.", "A reflectance is a flat surface's at normal incidence, and the colour is that of its mirror reflection in daylight. They and ε are means over polarisations. The film is free-standing and has that mean ε, and the sunlight is AM1.5G. The sphere is far smaller than the wavelength, and a value for a range is a mean over photon energy.", "r²SCAN puts the filled d bands of Cu too high, so any transitions from them begin too low, in a true metal by some tenths of an eV.", "The lowest plasmon is taken as the first energy at which ε₁ rises through zero with an ε₂ under 2, or under 5 if that zero is sharp."], "structure": {"cell": {"a": 2.611, "b": 3.498, "c": 13.209}, "sites": [["Cu", "1a", 0, 0, 0], ["Cu", "2q", 0, 0, 0.1916], ["Cu", "2q", 0, 0, 0.3819], ["Cu", "2t", 0.5, 0.5, 0.0959], ["Cu", "2t", 0.5, 0.5, 0.2883], ["Ag", "1h", 0.5, 0.5, 0.5]], "relaxed_in": "r²SCAN", "starting_structure": "a calculated one from the Open Quantum Materials Database"}, "values": {"unscreened_plasma_energy_of_free_electrons_eV": 8.6, "least_unscreened_plasma_energy_over_polarisations_eV": 8.3, "polarisation_of_plasmon_and_onset": "none, as they are those of the mean ε", "lowest_plasmon_eV": null, "interband_onset_eV": null, "reflectance_percent": {"450 nm": 58, "550 nm": 67, "633 nm": 72, "650 nm": 74}, "permittivity_at_633_nm": {"ε1": -11, "ε2": 8.0}, "interband_ε2": {"0.5 eV": 22, "0.75 eV": 4.6, "1 eV": 1.8, "1.25 eV": 0.92, "1.5 eV": 0.64, "2 eV": 7.3, "3 eV": 6.4, "5 eV": 6.5}, "plasmonic_quality_−ε1/ε2_at_633_nm": 1.3, "colour_CIELAB": {"L*": 85, "a*": 1, "b*": 8, "C*": 8}, "sunlight_absorbed_by_an_opaque_piece_percent": 19, "daylight_through_a_10_nm_film_percent": 40, "width_of_hyperbolic_range_eV": 0.0, "absorption_of_a_small_sphere_in_water_um2_per_um3": {"400 to 700 nm": 29, "700 to 1350 nm": 1.2}, "mean_interband_ε2_from_800_to_2500_nm": 3.7}, "ground_state": {"method": "r²SCAN", "program": "dft", "energy_above_hull_meV_per_atom": 42, "magnetic_order": "none"}, "notes_on_the_results": {"notes": ["The free electrons' plasma energy is 8.60 eV (8.6 along a, 8.9 along b and 8.3 along c). The mean ε₁ first rises through zero at 9.05 eV, but with an ε₂ of 2.2 that is too damped to count as a plasmon. With such a loss a zero counts only if its width is under a fifth of its energy, and this one's width is more than that energy. The mean ε has no plasmon up to 23 eV.", "Up to 8 eV, the mean ε₂ of the transitions between bands has local peaks of 7.6 at 2.2 eV and 6.5 at 4.9 eV. It is already over 1 at 0.3 eV, the lowest energy that is looked at, so no onset is given. But it falls under 1 higher up. Counting only energies below 5 eV, it stays there longest from 1.21 eV, and that stretch ends at 1.61 eV.", "At 633 nm, depending on the polarisation, it reflects 73% along a, 70% along b and 73% along c, a contrast of 3 points.", "The absorption of a small sphere of it in water has no strong, clear peak between 0.5 and 5 eV, but rises to 74 μm² per μm³ by 5 eV. The sphere's plasmon needs ε₁ near −3.5 and a small ε₂."]}, "run_times": {"this_property": ["r²SCAN single point with independent-particle optics (10 atoms, 540 k-points, 270-point k-mesh for the optics, 140 bands, k·p interpolation between the k-points): 1.8 min on 4 vCPUs (AMD EPYC)."]}}